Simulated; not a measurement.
{"formula": "Zn2SnSiP4", "space_group": "I-4", "property": "point defect", "of": {"defect": "C on P's site"}, "method": {"name": "r²SCAN supercell at one k-point, searched from several starting structures in PBEsol, corrected for its size, and set against HSE06's band edges", "program": "VASP 6.6.1, with our DFT code for the band edges and the permittivity, and pydefect 0.10.1 for the correction", "known_error": "Twenty-four acceptors' levels were 0.26 eV from measured ones on average, and mostly too deep; formation energies were 0.5 eV off for Schottky and Frenkel pairs, nearly all in halides, and a like calculation of neutral oxygen vacancies was 0.8 eV off."}, "notes": ["Charges from +1 to −1 were calculated, in a supercell of 48 atoms whose images lie 10.3 Å apart. There, at one mean-value k-point, away from Γ, VASP relaxed nine defect structures with PBEsol, and then, with r²SCAN, the best at each charge that the defect held. A relaxation stops, often at its first step in the second functional, once it is predicted to gain under 4 meV more in the first or 8 meV in the second, and that gain is counted. One that runs out of steps may have up to 50 meV left. The size correction (after Kumagai and Oba) uses a static permittivity of 12.1.", "Only the nearest neighbours are listed, so longer bonds may be left out.", "The remaining notes are on the crystal's structure and ground state.", "The gap in r²SCAN is typically 20 to 30% too narrow, by our tests."], "caution": "Some of these results are doubtful; see the notes after them.", "structure": {"cell": {"a": 5.512, "c": 10.9}, "sites": [["Zn", "2a", 0, 0, 0], ["Zn", "2c", 0, 0.5, 0.25], ["Sn", "2b", 0, 0, 0.5], ["Si", "2d", 0, 0.5, 0.75], ["P", "8g", 0.2284, 0.2482, 0.8667]], "relaxed_in": "r²SCAN", "starting_structure": "a calculated one from the Open Quantum Materials Database"}, "values": {"host_band_gap_eV": 1.95, "stable_charges": [0, -1], "transition_levels": [{"charges": "0/-1", "above_valence_band_eV": 0.04, "below_conduction_band_eV": 1.91, "kind": "shallow acceptor"}], "formation_energy_with_fermi_level_at_valence_band_top_eV": {"0": 2.87, "-1": 2.91}, "formation_energy_with_fermi_level_in_mid_gap_eV": 1.94, "growth_for_these_energies": {"favours_the_defect": "most", "chemical_potentials_from_elements_at_0_K_eV": {"C": 0.0, "P": -0.42}, "in_equilibrium_with": ["the phases into which the crystal would decompose, in its place", "elemental C", "solid ZnSiP₂ from the Materials Project", "solid SiC from the Materials Project", "solid Zn₃P₂ from the Materials Project"]}}, "ground_state": {"method": "r²SCAN", "program": "our DFT code", "energy_above_hull_meV_per_atom": 9, "magnetic_order": "none"}, "notes_on_the_results": {"notes": ["Aligned by the mean electrostatic potential, HSE06's valence-band top lies 0.30 eV below r²SCAN's, and its conduction-band bottom 0.17 eV above r²SCAN's, whose gap is 1.48 eV with the supercell's settings. These values leave out spin–orbit coupling, which narrows the ground state's gap by 0.02 eV. Unless it is said below, a deep level stays put while those edges move, so its depth changes by that edge's shift.", "The level (0/−1) is shallow: no deeper state of its hole was found by a search that began in PBEsol, and a hydrogen-like model with a calculated band mass of 0.44 free-electron masses binds it by roughly 0.041 eV.", "At a charge of −1, it has 1 Si at 1.86 Å, 2 Zn at 2.06 to 2.09 Å and 1 Sn at 2.18 Å, where P had 1 Si at 2.26 Å, 2 Zn at 2.36 to 2.39 Å and 1 Sn at 2.51 Å.", "These energies put the crystal 9 meV per atom above its competing phases of other formulas, which is within the functional's error, so it is taken as level with them, which narrows the chemical potentials' range or fixes them.", "With the Fermi level at the valence-band top, the formation energy is 4.20 eV at a charge of +1. By these runs that charge is never stable, and in a larger cell the defect may not keep it."]}, "run_times": {"this_property": ["Our DFT code, r²SCAN single point (8 atoms, 4×4×4 k-mesh): 6 s on 4 vCPUs (Intel Xeon 6975P-C).", "Our DFT code, HSE06 single point with band energies (8 atoms, 5×5×5 k-mesh, bands at 6 k-points): 51 s on 16 vCPUs (AMD EPYC).", "Our DFT code, r²SCAN single point with band energies (8 atoms, 128 k-points, bands at 4 k-points): 5 s on 4 vCPUs (Intel Xeon 6975P-C).", "Our DFT code, r²SCAN DFPT Γ-point phonons, permittivity and Born charges with their ground state (8 atoms, 5×5×5 k-mesh, further k-points of its own for the field's response): 18 s on 16 vCPUs (AMD EPYC).", "pydefect, finite-size charge corrections, 8 runs: 2 to 3 s each on 4 vCPUs (AMD EPYC), summing to 18 s.", "Its runs, timed or not, include those on the perfect crystal, and any on an element, but not those behind its hull of competing phases."]}}